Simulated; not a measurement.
{"material": "amorphous SiO₂/largely crystalline HfO₂ with an oxide layer of 50% Al and 50% Dy, at 3.6×10¹⁴ cations/cm²", "family": "thinner and thicker dipole layers between amorphous silica and largely crystalline hafnia", "design": {"dopant": "Al", "codopant": "Dy", "share": 50, "cations": 4}, "added_cations_1e14_per_cm2": {"Al": 1.81, "Dy": 1.81}, "method": "Learned potentials made this structure. NEP89 quenched the two films, and PET-MAD relaxed them, and then, with every mass set to 25 u, melted the middle of the stack at 5000 K, held it at 3200 K for 4.5 ps, cooled it to 1400 K in 9 ps and then to 100 K, and relaxed it. r²SCAN in our DFT code at 500 eV (PAW, Γ point, dipole correction) then relaxed it for up to 12 steps, towards 0.12 eV/Å. Atoms tagged 0 stayed where the potentials put them, and those tagged 2 moved as one body. The undoped stacks' and crystalline oxides' values were calculated beforehand in our DFT code, with the same PAW files. A threshold shift is the vacuum step of a blank, which is the same stack with a layer of HfO₂, less this stack's. The learned potential is poor for open 4f shells, so it melted Y in place of Dy, and only the DFT relaxation tells the two apart. There Dy is trivalent, with its 4f electrons held in the core, so their levels are left out of the gap. The blank's layer has as many cations as this one. What HSE06 adds to the blank is taken from a blank with eight. No cell was tested for whether bonds still join the silica to the hafnia.", "check_against_measurements": "At this dose the method failed its check. With La, Al and Y, mean shifts from the blank were 0.165 V off, where predicting no shift gives 0.166, though the three came out in the measured order. From the stack with no layer, which wasn't the check's zero, they were 0.05 V off. The measured values were interpolated or scaled from other doses, and the other elements and quantities are unchecked at this one. Measured with Al alone, in other stacks: +40 mV for each 10¹⁴/cm² (Suarez-Segovia et al., IEEE Electron Device Letters), and +0.12 V for 0.56 nm of its oxide (Zheng et al., IEEE Transactions on Electron Devices, 2022). Measured with Dy alone, in other stacks: about −0.25 V from a 1 nm cap, of which an unknown share reached the interface (Van Elshocht et al., Journal of Vacuum Science and Technology B 27, 209, 2009).", "limits": "There is no silicon channel, gate metal or fixed charge, and the layer was put at the interface by hand. The potentials have no explicit long-range electrostatics. PET-MAD's energies favour large dipoles more than r²SCAN's do, so it probably exaggerates differences between layers. The slab's free faces can set its gap. The melt's height is fixed by an assumed volume for each oxide, which the added thickness mostly repeats.", "note": "This is one small glass. Its step scatters from glass to glass by 0.6 to 1.2 V, depending on the layer, so only the mean of many is a prediction. A state's shares are as our DFT code divides it among the atoms, and another division would give other shares.", "caution": "Some of these results are doubtful; see the notes after them.", "zero_of_the_shifts": "The blank only adds HfO₂ to HfO₂, which should shift nothing, yet its vacuum step lies 0.21 ± 0.05 V from that of the stack with no layer, for an unknown cause. So the zero of these shifts is unsure by about that much, and those from the blank were mostly more negative than the measured ones. This layer's mean shift is negative from the blank and positive from the stack with no layer, so the calculation doesn't show which way it moves a threshold.", "threshold_shift_of_all_cells_V": {"mean": -0.112, "standard_error": 0.088, "cells": 124, "mean_from_the_stack_with_no_layer": 0.103}, "r2SCAN": {"vacuum_step_hafnia_less_silica_eV": -0.943, "slab_gap_eV": 4.334, "highest_filled_state_shares": {"O": 0.94, "Si": 0.0, "Hf": 0.05, "Al": 0.01, "Dy": 0.0}, "lowest_empty_state_shares": {"O": 0.41, "Si": 0.0, "Hf": 0.59, "Al": 0.0, "Dy": 0.0}, "threshold_shift_V": -1.428, "largest_force_left_eV_per_angstrom": 0.085, "dopants": {"Al": {"effective_coordination_number": 4.43, "oxygen_bond_angstrom": 1.831, "share_of_its_oxygens_on_Si": 0.56, "share_of_its_oxygens_on_Hf": 0.56}, "Dy": {"effective_coordination_number": 4.09, "oxygen_bond_angstrom": 2.191, "share_of_its_oxygens_on_Si": 0.56, "share_of_its_oxygens_on_Hf": 0.44}}, "Si_O_Si_bridges": 43, "oxygens_on_one_Si": 10, "O_O_bonds": 0}, "structure_from_the_learned_potentials": {"cell_angstrom": [10.5, 10.5, 28.0], "elements": "O O Si O Si Si Si O O O O Si O O O O O O O Si O Si O Si O Si Si O O Si O Si O O O O O Si O O Si O Si Si O O Si O O O O Si Si O O O Si O Si O O O O O O O O Si O Si Si O O O O O Hf O O Hf Hf Hf O O Hf O O O O O Hf O O Hf Hf Hf Hf O O O O O Hf O Hf O O O Hf O O O O O O O Hf Hf Hf Hf Hf O Hf Hf O O O O O O Hf O O Hf O O O Hf O O Hf O O O O Al O O Al O O Dy Dy O", "tags": "1010111001001001011010101001001001000011101110100000010011100111011000101121211111112112222112121211112112212112222211111121211111112111122111111111111111", "positions_angstrom": [[3.422, 1.159, 9.856], [4.858, 1.587, 7.541], [6.402, 8.255, 11.482], [4.294, 5.002, 6.619], [4.319, 4.545, 11.495], [3.701, 1.539, 11.418], [1.601, 8.401, 13.72], [9.667, 4.363, 6.023], [8.791, 8.791, 8.167], [2.833, 4.742, 12.105], [9.619, 6.216, 7.687], [8.195, 3.984, 6.644], [5.41, 8.106, 10.211], [8.882, 0.385, 5.072], [7.023, 5.058, 6.288], [10.392, 2.856, 9.761], [2.601, 3.229, 5.807], [4.64, 0.505, 12.197], [8.27, 2.552, 10.706], [2.325, 1.642, 5.908], [0.226, 8.526, 14.671], [7.65, 1.052, 5.918], [0.686, 0.966, 14.452], [9.894, 7.629, 8.423], [5.67, 7.635, 12.753], [5.708, 5.776, 6.876], [1.197, 8.036, 6.147], [9.489, 3.333, 13.532], [0.794, 8.129, 7.745], [0.125, 5.529, 6.593], [6.859, 9.784, 11.742], [8.999, 10.402, 8.172], [2.305, 1.253, 7.511], [1.573, 6.91, 13.039], [0.942, 1.291, 5.166], [7.701, 0.554, 7.47], [5.988, 5.991, 8.463], [3.509, 1.893, 8.418], [6.2, 10.095, 14.251], [7.661, 7.396, 10.941], [4.931, 6.813, 9.4], [0.524, 9.231, 5.295], [6.153, 0.316, 12.814], [1.104, 0.702, 12.88], [3.814, 5.833, 14.231], [8.339, 3.732, 8.241], [2.406, 5.573, 13.403], [3.242, 3.494, 8.428], [4.696, 9.592, 6.984], [5.389, 7.23, 6.214], [7.774, 2.646, 5.865], [4.857, 0.524, 6.283], [4.173, 8.086, 6.892], [8.76, 5.031, 10.567], [3.883, 7.493, 8.385], [3.593, 0.827, 5.299], [8.978, 3.704, 9.694], [2.322, 1.618, 12.293], [9.032, 6.599, 11.09], [1.544, 5.079, 7.253], [6.196, 0.616, 5.384], [10.329, 1.079, 11.927], [4.456, 2.974, 11.204], [10.052, 7.278, 10.012], [0.556, 6.672, 5.526], [9.288, 0.349, 9.679], [4.334, 5.634, 10.316], [10.387, 0.167, 5.652], [2.803, 8.039, 6.031], [2.924, 4.26, 7.022], [9.669, 1.6, 10.592], [10.269, 0.291, 7.262], [5.186, 2.864, 19.309], [8.57, 0.96, 20.109], [6.146, 4.587, 21.104], [9.784, 6.296, 17.852], [1.872, 6.333, 22.081], [5.032, 6.331, 19.688], [3.083, 4.506, 18.262], [1.284, 6.218, 18.495], [6.441, 6.637, 16.698], [5.937, 2.941, 17.331], [10.166, 9.715, 17.467], [8.538, 8.149, 20.173], [9.557, 1.085, 21.859], [1.847, 3.075, 16.404], [8.111, 7.992, 16.244], [6.145, 1.086, 21.112], [8.343, 2.834, 22.206], [3.201, 8.085, 22.042], [7.034, 6.339, 20.486], [8.875, 0.185, 15.792], [2.568, 6.262, 20.191], [1.872, 9.83, 22.085], [4.149, 8.107, 20.202], [7.035, 2.836, 20.486], [1.755, 2.696, 18.344], [8.341, 6.329, 22.201], [7.293, 6.869, 18.509], [7.047, 4.634, 17.119], [9.646, 4.871, 15.817], [2.988, 8.471, 14.496], [9.559, 4.585, 21.846], [9.343, 6.43, 12.635], [6.991, 9.916, 16.011], [3.197, 1.083, 22.032], [0.12, 2.827, 21.143], [1.985, 6.493, 16.642], [7.035, 9.837, 20.489], [8.515, 4.674, 20.034], [3.156, 8.297, 18.384], [8.34, 9.831, 22.212], [0.119, 6.332, 21.145], [0.119, 9.831, 21.154], [6.144, 8.087, 21.113], [0.832, 4.58, 22.919], [4.071, 4.626, 20.162], [4.089, 1.022, 20.167], [3.452, 8.078, 16.394], [9.043, 4.357, 17.823], [3.149, 4.711, 16.128], [7.774, 2.7, 18.565], [9.557, 8.085, 21.855], [9.056, 8.122, 18.218], [3.199, 4.587, 22.031], [4.512, 6.228, 16.663], [0.602, 8.069, 18.996], [2.659, 9.868, 20.278], [3.062, 1.066, 18.403], [4.667, 3.476, 15.966], [0.097, 3.241, 15.102], [5.116, 9.835, 19.657], [0.832, 1.085, 22.928], [8.979, 0.97, 17.972], [6.883, 6.08, 14.73], [1.45, 9.629, 12.661], [0.476, 4.292, 18.685], [1.871, 2.832, 22.079], [0.83, 8.079, 22.926], [7.678, 9.819, 18.348], [1.571, 9.845, 18.431], [1.905, 9.693, 16.483], [0.444, 1.175, 18.692], [2.729, 2.855, 20.249], [5.469, 8.538, 16.479], [0.142, 10.062, 15.67], [6.84, 1.746, 12.935], [6.514, 1.191, 16.773], [5.5, 6.192, 13.644], [5.615, 4.845, 12.471], [9.644, 2.595, 16.842], [7.63, 3.59, 12.642], [9.22, 6.7, 14.737], [1.643, 4.614, 14.462]]}, "structure_after_r2SCAN": {"cell_angstrom": [10.5, 10.5, 28.0], "elements": "O O Si O Si Si Si O O O O Si O O O O O O O Si O Si O Si O Si Si O O Si O Si O O O O O Si O O Si O Si Si O O Si O O O O Si Si O O O Si O Si O O O O O O O O Si O Si Si O O O O O Hf O O Hf Hf Hf O O Hf O O O O O Hf O O Hf Hf Hf Hf O O O O O Hf O Hf O O O Hf O O O O O O O Hf Hf Hf Hf Hf O Hf Hf O O O O O O Hf O O Hf O O O Hf O O Hf O O O O Al O O Al O O Dy Dy O", "tags": "1010111001001001011010101001001001000011101110100000010011100111011000101121211111112112222112121211112112212112222211111121211111112111122111111111111111", "positions_angstrom": [[3.486, 1.269, 9.904], [4.858, 1.587, 7.541], [6.408, 8.414, 11.436], [4.294, 5.002, 6.619], [4.373, 4.735, 11.625], [3.722, 1.729, 11.457], [1.663, 8.728, 13.81], [9.667, 4.363, 6.023], [8.791, 8.791, 8.167], [2.888, 5.025, 12.204], [9.619, 6.216, 7.687], [8.195, 3.984, 6.644], [5.533, 8.236, 10.078], [8.882, 0.385, 5.072], [7.023, 5.058, 6.288], [10.393, 2.943, 9.749], [2.601, 3.229, 5.807], [4.638, 0.704, 12.28], [8.274, 2.638, 10.704], [2.325, 1.642, 5.908], [0.291, 8.868, 14.758], [7.65, 1.052, 5.918], [0.754, 1.297, 14.48], [9.894, 7.629, 8.423], [5.589, 7.813, 12.662], [5.708, 5.776, 6.876], [1.197, 8.036, 6.147], [9.475, 3.59, 13.661], [0.794, 8.129, 7.745], [0.125, 5.529, 6.593], [6.834, 9.95, 11.716], [8.999, 10.402, 8.172], [2.305, 1.253, 7.511], [1.643, 7.246, 13.107], [0.942, 1.291, 5.166], [7.701, 0.554, 7.47], [5.988, 5.991, 8.463], [3.509, 1.893, 8.418], [6.314, 10.314, 14.276], [7.701, 7.525, 11.025], [4.987, 6.889, 9.396], [0.524, 9.231, 5.295], [6.178, 0.49, 12.82], [1.119, 0.983, 12.915], [3.861, 6.157, 14.308], [8.339, 3.732, 8.241], [2.462, 5.902, 13.474], [3.242, 3.494, 8.428], [4.696, 9.592, 6.984], [5.389, 7.23, 6.214], [7.774, 2.646, 5.865], [4.857, 0.524, 6.283], [4.173, 8.086, 6.892], [8.74, 5.118, 10.579], [3.883, 7.493, 8.385], [3.593, 0.827, 5.299], [8.977, 3.788, 9.697], [2.319, 1.881, 12.272], [9.054, 6.688, 11.13], [1.544, 5.079, 7.253], [6.196, 0.616, 5.384], [10.321, 1.258, 11.947], [4.459, 3.174, 11.275], [10.065, 7.315, 10.012], [0.556, 6.672, 5.526], [9.304, 0.414, 9.668], [4.453, 5.782, 10.417], [10.387, 0.167, 5.652], [2.803, 8.039, 6.031], [2.924, 4.26, 7.022], [9.667, 1.683, 10.576], [10.269, 0.291, 7.262], [5.264, 3.364, 19.383], [8.635, 1.442, 20.193], [6.213, 5.092, 21.194], [9.856, 6.765, 17.919], [1.938, 6.839, 22.17], [5.1, 6.836, 19.775], [3.124, 4.999, 18.362], [1.344, 6.688, 18.593], [6.502, 7.114, 16.776], [6.041, 3.408, 17.411], [10.234, 10.199, 17.567], [8.609, 8.65, 20.255], [9.624, 1.59, 21.948], [1.876, 3.525, 16.523], [8.185, 8.429, 16.311], [6.212, 1.592, 21.201], [8.41, 3.34, 22.295], [3.268, 8.59, 22.132], [7.101, 6.845, 20.575], [8.967, 0.577, 15.823], [2.638, 6.762, 20.284], [1.939, 10.336, 22.174], [4.218, 8.614, 20.298], [7.102, 3.341, 20.576], [1.821, 3.17, 18.468], [8.408, 6.834, 22.291], [7.361, 7.342, 18.594], [7.118, 5.112, 17.182], [9.713, 5.31, 15.875], [3.049, 8.817, 14.585], [9.625, 5.09, 21.936], [9.412, 6.54, 12.666], [7.088, 10.358, 16.073], [3.264, 1.588, 22.122], [0.187, 3.332, 21.232], [2.049, 6.942, 16.746], [7.102, 10.342, 20.579], [8.576, 5.178, 20.123], [3.228, 8.791, 18.478], [8.407, 10.336, 22.301], [0.186, 6.838, 21.235], [0.186, 10.336, 21.244], [6.211, 8.592, 21.202], [0.899, 5.085, 23.008], [4.138, 5.134, 20.256], [4.157, 1.524, 20.266], [3.534, 8.535, 16.498], [9.114, 4.836, 17.912], [3.189, 5.152, 16.234], [7.85, 3.189, 18.67], [9.624, 8.59, 21.944], [9.127, 8.588, 18.296], [3.266, 5.092, 22.12], [4.574, 6.694, 16.714], [0.666, 8.546, 19.083], [2.729, 10.368, 20.369], [3.132, 1.551, 18.496], [4.712, 3.92, 16.108], [0.13, 3.651, 15.197], [5.188, 10.342, 19.748], [0.898, 1.59, 23.017], [9.042, 1.439, 18.059], [6.923, 6.552, 14.798], [1.499, 9.916, 12.715], [0.52, 4.758, 18.791], [1.937, 3.337, 22.168], [0.897, 8.585, 23.016], [7.735, 10.295, 18.408], [1.644, 10.323, 18.513], [1.955, 10.134, 16.557], [0.508, 1.656, 18.792], [2.81, 3.353, 20.35], [5.541, 9.017, 16.609], [0.215, 10.445, 15.736], [6.876, 1.917, 12.895], [6.679, 1.692, 16.786], [5.545, 6.467, 13.712], [5.656, 5.017, 12.632], [9.674, 3.049, 16.924], [7.684, 3.755, 12.633], [9.229, 7.081, 14.758], [1.667, 4.989, 14.539]]}, "notes_on_the_results": {"known_limit": "Where our DFT code holds a lanthanide's 4f shell in the core, it uses pslibrary's PAW files with an added f projector. That projector was set by agreement with VASP, so a repeat in VASP isn't wholly independent. "}, "run_times": ["melt and quench of 2 cells with the learned potential PET-MAD, 64 runs (154 atoms): 1,965 to 4,939 s each on 4 vCPUs (AMD EPYC, Intel Xeon).", "r²SCAN relaxation in our DFT code, 126 runs (154 atoms): 100 to 594 s each on 16 vCPUs (AMD EPYC, Intel Xeon).", "HSE06 single point in our DFT code, 4 runs (154 atoms): 413 to 609 s each on 16 vCPUs (AMD EPYC)."]}